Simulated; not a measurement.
{"formula": "MnAlGe", "space_group": "P4/nmm", "property": "lattice thermal conductivity", "of": {"temperature_K": 600}, "method": {"name": "the phonons' Boltzmann equation with three-phonon, four-phonon and isotope scattering but none by electrons or spins, and wave-like tunnelling between branches, on forces from r²SCAN", "program": "The DFT code, phono3py 4.13 and FourPhonon 1.3, with our own scripts for the force constants", "known_error": "In our test on six metals, against the lattice's part in published calculations that have the electrons' scattering, three came within 15% and three were about 2 to 4 times too high, and four carbides and nitrides that we checked for their high values were 4 to 9 times too high."}, "notes": ["The conductivity is a mean over directions, for the perfect lattice as it is at 0 K, whether or not that survives to this temperature.", "The force constants were fitted to the forces in 108 randomly displaced supercells, without the long-range forces of Born charges, which need a gap.", "The forces are those of the ferromagnetic state that was calculated, at 0 K. Heat that the spins carry is left out, and so is their scattering of phonons. That scattering would lower the lattice's part, above all where the spins are disordered.", "In r²SCAN the crystal has no gap, or one of under 0.1 eV. Heat that electrons carry, which is most of a good metal's, is left out, and so is their scattering of phonons. In our test, InAs, InSb and black phosphorus, whose calculated gaps are under 0.1 eV, came within 13% of their measured conductivities. Cu, TiC and θ-TaN came within 15% of the lattice's part in published calculations that have that scattering, but W was 4 times as high. Al was about 2 to 3.5 times as high as published even without it. TiN, HfN, TaC and NbC, which were checked for their high values, were 4 to 9 times as high as published lattice parts.", "The strongest bonds set the cubic forces' share, which says little of a loosely held atom.", "The carriers' medians are weighted by the heat that each mode carries, and that of the free path needn't be the product of the other two. These medians follow whichever modes still carry the heat, so more scattering can raise them.", "Branches are counted from the lowest at each wavevector.", "The phonons' mesh has 2,025 wavevectors, and a listed mode's share of the heat is that of all its equivalent wavevectors together. The modes nearest Γ also stand for the longer waves that the mesh misses, so their shares, and those of the lowest frequencies, depend on the mesh.", "Tunnelling between branches is in the conductivity, and is left out of the shares of the heat and of the medians. Tunnelling isn't calculated again for any figure in grains, with one isotope or without four-phonon scattering.", "The grains' walls are taken to scatter every phonon.", "The heat capacity and the diffusivity too are the vibrations' alone.", "The supercells' electrons are smeared by 0.2 eV, which weakens any anomaly that comes from the Fermi surface.", "Wavevectors q are in the reciprocal axes of the conventional cell.", "The remaining notes are on the crystal's structure and ground state.", "r²SCAN can give a metal moments that are too large, or that the real one lacks, and can choose the wrong order."], "structure": {"origin_choice": 2, "cell": {"a": 3.859, "c": 5.981}, "sites": [["Mn", "2a", 0.75, 0.25, 0], ["Al", "2c", 0.25, 0.25, 0.2997], ["Ge", "2c", 0.25, 0.25, 0.7182]], "relaxed_in": "r²SCAN", "starting_structure": "a measured one from the Crystallography Open Database"}, "values": {"conductivity_W_per_m_K": 5.1, "conductivity_by_axis_W_per_m_K": {"a": 5.2, "b": 5.2, "c": 4.8}, "isotopically_pure_conductivity_W_per_m_K": 5.2, "conductivity_in_100_nm_grains_W_per_m_K": 3.7, "lattice_thermal_diffusivity_mm2_per_s": 1.9, "isochoric_heat_capacity_MJ_per_m3_K": 2.72, "heat_carriers": {"median_free_path_nm": 15, "median_speed_km_per_s": 3.2, "median_lifetime_ps": 4.5, "percent_of_heat_capacity_that_carries_half_the_heat": 1.2}, "frequency_below_which_heat_is_carried_cm-1": {"50%": 81, "90%": 209}, "percent_of_heat_by_frequency_cm-1": {"0 to 25": 10, "25 to 50": 20, "50 to 75": 18, "75 to 100": 14, "100 to 125": 10, "125 to 150": 9, "150 to 175": 4, "175 to 200": 4, "200 to 225": 3, "225 to 250": 5, "over 250": 4}, "percent_of_heat_by_branch": {"1": 28, "2": 22, "3": 27, "4": 3, "5": 3, "6": 2, "7 to 18": 16}, "modes_that_carry_the_most_heat": [{"branch": 3, "at": "q = (1/15, 0, 1/9)", "equivalent_wavevectors": 8, "frequency_cm-1": 50, "speed_km_per_s": 5.9, "lifetime_ps": 26, "percent_of_heat": 5.5}, {"branch": 1, "at": "q = (1/15, 0, 0)", "equivalent_wavevectors": 4, "frequency_cm-1": 20, "speed_km_per_s": 3.4, "lifetime_ps": 100, "percent_of_heat": 4.0}, {"branch": 3, "at": "q = (0, 0, 1/9)", "equivalent_wavevectors": 2, "frequency_cm-1": 41, "speed_km_per_s": 6.6, "lifetime_ps": 40, "percent_of_heat": 3.2}, {"branch": 3, "at": "q = (1/15, 0, 0)", "equivalent_wavevectors": 4, "frequency_cm-1": 31, "speed_km_per_s": 5.2, "lifetime_ps": 26, "percent_of_heat": 2.4}, {"branch": 1, "at": "q = (1/15, 0, 1/9)", "equivalent_wavevectors": 8, "frequency_cm-1": 31, "speed_km_per_s": 3.5, "lifetime_ps": 26, "percent_of_heat": 2.0}, {"branch": 1, "at": "q = (0, 0, 1/9)", "equivalent_wavevectors": 2, "frequency_cm-1": 22, "speed_km_per_s": 3.4, "lifetime_ps": 88, "percent_of_heat": 1.8}, {"branch": 2, "at": "q = (0, 0, 1/9)", "equivalent_wavevectors": 2, "frequency_cm-1": 22, "speed_km_per_s": 3.4, "lifetime_ps": 88, "percent_of_heat": 1.8}, {"branch": 1, "at": "q = (1/15, 1/15, 1/9)", "equivalent_wavevectors": 8, "frequency_cm-1": 33, "speed_km_per_s": 3.2, "lifetime_ps": 30, "percent_of_heat": 1.6}], "heat_capacity_weighted_anharmonic_linewidth_percent_of_frequency": 2.4, "cubic_forces_at_classical_thermal_displacements_percent_of_harmonic": 23, "four_phonon_percent_of_heat_carrying_phonons_scattering": 9, "tunnelling_percent_of_conductivity": 4}, "ground_state": {"method": "r²SCAN", "program": "dft", "energy_above_hull_meV_per_atom": 20, "magnetic_order": "ferromagnetic"}, "notes_on_the_results": {"notes": ["The conductivity would be 12% higher without four-phonon scattering, and 3% lower in the relaxation-time approximation.", "Our own correction for the longest sound waves, which phono3py's mesh samples poorly, gives 11% of the conductivity.", "A separate calculation of its harmonic spectrum, by frozen waves, found no imaginary mode at its own wavevectors."]}, "run_times": {"this_property": ["Drawing of randomly displaced supercells: 1 s on 4 vCPUs (AMD EPYC).", "r²SCAN single point, 112 runs (spin-polarised): from 11 s (18 atoms, 60 k-points) to 87 s (30 atoms, 108 k-points) on 16 vCPUs (AMD EPYC), summing to 54 min.", "phono3py and FourPhonon, phonon Boltzmann transport with three-phonon scattering and randomly sampled four-phonon processes, after a fit of force constants to given forces (6 atoms, 2,025 three-phonon q-points): 4.0 min on 16 vCPUs (AMD EPYC).", "Together these used 15 vCPU-hours."]}}